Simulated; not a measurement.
{"formula": "AgP15", "space_group": "P-1", "property": "self-trapping of a carrier as a small polaron", "of": {"carrier": "electron"}, "method": {"name": "r²SCAN+rVV10 supercell at one k-point, searched from several distortions in PBEsol, with the carrier's self-interaction avoided by taking its energy from an orbital of the distorted, neutral cell and its forces from a run with a twentieth of it", "program": "VASP 6.6.1, with our DFT code for the permittivities", "known_error": "In 34 cases in oxides and halides, of which only three were free holes, it agreed with measurement on whether a carrier traps itself."}, "notes": ["A starting distortion around a single atom was calculated for Ag, and for no other element.", "Only a few of the crystal's bonds and sites were distorted, so a trap elsewhere isn't ruled out.", "The remaining notes are on the crystal's structure and ground state.", "The gap in r²SCAN+rVV10 is typically 20 to 30% too narrow, by our tests."], "structure": {"cell": {"a": 6.986, "b": 8.995, "c": 11.19, "alpha": 100.17, "beta": 99.12, "gamma": 106.04}, "sites": [["Ag", "2i", 0.1678, 0.2754, 0.5006], ["P", "2i", 0.0398, 0.8372, 0.3475], ["P", "2i", 0.0568, 0.4525, 0.2275], ["P", "2i", 0.1099, 0.2362, 0.8538], ["P", "2i", 0.1206, 0.6519, 0.6434], ["P", "2i", 0.1682, 0.8271, 0.0722], ["P", "2i", 0.1813, 0.4949, 0.9027], ["P", "2i", 0.1966, 0.0773, 0.1479], ["P", "2i", 0.2446, 0.6856, 0.3464], ["P", "2i", 0.2684, 0.0797, 0.3506], ["P", "2i", 0.2797, 0.8825, 0.7758], ["P", "2i", 0.3667, 0.5488, 0.6286], ["P", "2i", 0.4111, 0.7758, 0.21], ["P", "2i", 0.459, 0.5674, 0.8262], ["P", "2i", 0.449, 0.9979, 0.651], ["P", "2i", 0.4857, 0.177, 0.095]], "relaxed_in": "r²SCAN+rVV10", "starting_structure": "a calculated one from the Materials Project"}, "values": {"trapping_energy_eV": 0.0}, "ground_state": {"method": "r²SCAN+rVV10", "program": "our DFT code", "energy_above_hull_meV_per_atom": 6, "magnetic_order": "none"}, "notes_on_the_results": {"notes": ["The supercell has 64 atoms, and its images lie 9.7 Å apart. In that cell, at one k-point, VASP relaxed two starting distortions with PBEsol, in which none bound the electron, and then the likeliest of them with r²SCAN+rVV10. In r²SCAN+rVV10, at that k-point, the undistorted cell's lowest empty orbital is 98% on P, counting only what lies within spheres about the atoms, which would miss much of it if it is s-like.", "No self-trapped electron was found. From the likeliest starting structure it spread through the cell in both functionals, even when the forces that it exerts on the atoms were artificially increased. So the trapping energy is given as 0. A large polaron, wider than the cell, isn't ruled out."]}, "run_times": {"this_property": ["Our DFT code, r²SCAN single point (32 atoms, 18 k-points): 18 s on 4 vCPUs (Intel Xeon 6975P-C).", "Our DFT code, r²SCAN single point (32 atoms, 72 k-points): 4 s on one H100 GPU.", "Our DFT code, r²SCAN single point with band energies, 3 runs (32 atoms, 18 k-points): from 4 s (bands at 30 k-points) to 5 s (bands at 82 k-points) on one H100 GPU, summing to 14 s.", "Our DFT code, r²SCAN single point with band energies (32 atoms, 18 k-points, bands at 15 k-points): 47 s on 4 vCPUs (Intel Xeon 6975P-C).", "Our DFT code, r²SCAN single point with band energies (32 atoms, 18 k-points, bands at 15 k-points): 8 s on 16 vCPUs (AMD EPYC).", "Our DFT code, r²SCAN DFPT Γ-point phonons, permittivity and Born charges with their ground state (32 atoms, 48 k-points, 480-point k-mesh for the field's response in a reduced basis): 62 min on 32 vCPUs (AMD EPYC).", "pydefect, finite-size charge corrections: 3 s on 4 vCPUs (Intel Xeon)."]}}